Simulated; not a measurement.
{"formula": "Ba3SnO4", "space_group": "Pmn2_1", "property": "Seebeck coefficient against doping and temperature", "of": {"carriers": "holes"}, "method": {"name": "Boltzmann equation at a constant relaxation time, on HSE06's bands with spin–orbit coupling, as our own script fitted them to its levels and r²SCAN's", "program": "The DFT code and BoltzTraP2 26.3.1", "known_error": "In our only tests with gaps over 1 eV in r²SCAN, on three oxides and TiCoSb, whose gaps reach 2.2 eV, it fell short of all 14 measured coefficients, typically by a third. Our checks add no k-points between the lines that a note describes, so a value can occasionally be off by several times what they show, above all where many bands cross near an edge, as in a supercell."}, "notes": ["Each mass is that of one parabolic band with as many holes and the same conductivity or Seebeck coefficient.", "The values without an axis are for grains of all orientations side by side.", "While one sign of carrier conducts, the coefficient depends on how the relaxation time changes with energy, and not on its length. The second set of values has scattering in proportion to the density of states, which in doped crystals missed measurements by more, nearly always falling short, and sometimes had the wrong sign.", "The highest power factor is sought among the dopings of 10¹⁷ to 10²¹ per cm³ that give the coefficient the carriers' own sign, and leave the Fermi level within 0.5 eV of the gap.", "Doping only moves the Fermi level in the static crystal's bands, which is crude at 10²¹ per cm³. Phonon drag and polarons are left out, and whether the crystal can be so doped or so heated isn't calculated.", "The remaining notes are on the crystal's structure and ground state.", "The gap in r²SCAN is typically 20 to 30% too narrow, by our tests."], "caution": "The crystal's structure or ground state is in some doubt; see the notes after the results.", "structure": {"cell": {"a": 10.451, "b": 5.561, "c": 5.574}, "sites": [["Ba", "2a", 0, 0.2431, 0], ["Ba", "4b", 0.2506, 0.7486, 0.0081], ["Sn", "2a", 0, 0.7514, 0.5087], ["O", "2a", 0, 0.1163, 0.4806], ["O", "2a", 0, 0.7357, 0.8742], ["O", "4b", 0.2491, 0.2394, 0.022]], "relaxed_in": "r²SCAN", "starting_structure": "a calculated one from the Alexandria database"}, "values": {"net_doping_per_cm3": [1e+18, 1e+19, 1e+20, 1e+21], "seebeck_coefficient_microvolt_per_K": {"300 K": [528, 332, 151, 44], "600 K": [624, 427, 236, 87], "900 K": [682, 484, 290, 121]}, "seebeck_coefficient_with_scattering_by_density_of_states_microvolt_per_K": {"300 K": [475, 279, 104, 20], "600 K": [562, 365, 175, 41], "900 K": [617, 419, 226, 68]}, "seebeck_coefficient_by_axis_microvolt_per_K": {"a": {"300 K": [521, 325, 143, 37], "600 K": [610, 413, 221, 87], "900 K": [673, 476, 282, 129]}, "b": {"300 K": [531, 335, 155, 48], "600 K": [631, 433, 242, 89], "900 K": [687, 489, 294, 120]}, "c": {"300 K": [532, 336, 156, 45], "600 K": [630, 432, 240, 84], "900 K": [684, 486, 291, 116]}}, "conductivity_over_relaxation_time_1e18_per_ohm_m_s": {"300 K": [0.032, 0.32, 3.1, 23], "600 K": [0.028, 0.28, 2.7, 22], "900 K": [0.025, 0.25, 2.4, 20]}, "conductivity_over_relaxation_time_by_axis_1e18_per_ohm_m_s": {"a": {"300 K": [0.031, 0.31, 2.9, 16], "600 K": [0.025, 0.25, 2.4, 16], "900 K": [0.021, 0.21, 2.0, 16]}, "b": {"300 K": [0.035, 0.35, 3.4, 29], "600 K": [0.033, 0.32, 3.2, 27], "900 K": [0.029, 0.29, 2.9, 25]}, "c": {"300 K": [0.029, 0.29, 2.9, 24], "600 K": [0.027, 0.27, 2.6, 22], "900 K": [0.024, 0.24, 2.4, 20]}}, "fermi_level_below_the_valence_band_top_eV": {"300 K": [-0.09, -0.03, 0.05, 0.23], "600 K": [-0.25, -0.13, 0.01, 0.21], "900 K": [-0.42, -0.25, -0.06, 0.19]}, "conductivity_mass_in_electron_masses": {"300 K": [0.89, 0.89, 0.92, 1.2], "600 K": [1.0, 1.0, 1.0, 1.3], "900 K": [1.1, 1.1, 1.2, 1.4]}, "seebeck_mass_in_electron_masses": {"300 K": [1.3, 1.3, 1.3, 1.5], "600 K": [1.4, 1.4, 1.4, 1.5], "900 K": [1.4, 1.4, 1.5, 1.5]}, "highest_power_factor_over_relaxation_time_1e10_W_per_m_K2_s": {"300 K": 7.1, "600 K": 19, "900 K": 31}, "doping_at_that_power_factor_per_cm3": {"300 K": 1e+20, "600 K": 4e+20, "900 K": 6e+20}, "seebeck_coefficient_at_that_power_factor_microvolt_per_K": {"300 K": 139, "600 K": 142, "900 K": 150}, "gap_of_these_bands_eV": 2.89}, "ground_state": {"method": "r²SCAN", "program": "dft", "energy_above_hull_meV_per_atom": 74, "magnetic_order": "none"}, "notes_on_the_results": {"notes": ["The bands are r²SCAN's, corrected by a fit to HSE06's own levels at 38 k-points. Near the edges the fit misses a point that is left out of it by about 4 meV, on average.", "The bands have a gap of 2.89 eV, against a gap of 2.31 eV in r²SCAN with spin–orbit coupling.", "Within 0.3 eV of their top, the valence bands have maxima at the zone-boundary point k = (0.5, 0.5, 0.5) (one valley, shared by 2 bands). Here k is in the reciprocal axes of the conventional cell. Valleys with a barrier of under 15 meV between them count as one. Where two bands cross, the interpolation can make the crossing look like a valley.", "The sums count the calculated bands' states within 1.2 eV of the band edges, with BoltzTraP2's limit on the Fermi function's argument (fd._FD_XMAX) set to 60. For the second set, our script finds the mean squared velocity at each energy in bins of 0.005 meV, on up to eight randomly shifted k-meshes.", "BoltzTraP2 interpolated the bands from 334 k-points that symmetry leaves distinct, and misses further points near the edges by about 1 meV. The crystal's lattice planes lie up to 10.5 Å apart, so each k-point near a band edge was put on a line of 12 across the zone, at right angles to those planes. As a check, the sums were repeated with lines of half as many, and with a Fourier series that is smoother from one line to the next, each time with other random shifts. That changes the given tables of Seebeck coefficients and conductivities by 1% or less, with a coefficient's size taken as at least 86 μV/K and at most 500.", "The remaining notes are on the crystal's structure and ground state.", "The crystal's relaxation moved far from the starting structure."]}, "run_times": {"this_property": ["r²SCAN+SOC single point with band energies, 7 runs (16 atoms, 36 k-points): from 13 s (bands at 8 k-points) to 53 s (bands at 66 k-points) on 16 vCPUs (AMD EPYC), summing to 3.1 min.", "Gaussian-process model of a hybrid's correction to the bands, 3 runs: 1 to 2 s each on 4 vCPUs (Intel Xeon), summing to 5 s.", "HSE06+SOC single point with band energies, 3 runs (16 atoms, 18 k-points, light settings): from 79 s (bands at 9 k-points) to 2.2 min (bands at 12 k-points) on 32 vCPUs, summing to 5.4 min.", "r²SCAN+SOC single point with band energies, 2 runs (16 atoms, 36 k-points, bands at 105 k-points): 2.1 to 2.9 min each on 16 vCPUs (Intel Xeon).", "BoltzTraP2, band interpolation and Boltzmann transport, 3 runs (16 atoms, 16 bands): from 12 s to 15 s (both of those: 334 irreducible k-points) on 4 vCPUs (AMD EPYC), summing to 41 s.", "BoltzTraP2, band interpolation and search for valleys (16 atoms, 16 bands, 130 irreducible k-points): 3 s on 4 vCPUs (AMD EPYC).", "Together these used 5.1 vCPU-hours."]}}